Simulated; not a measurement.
{"formula": "Ba2Eu(AsO4)2", "space_group": "R-3m", "property": "Bader charges", "method": {"name": "r²SCAN, with Bader's analysis of the density", "program": "our DFT code", "known_error": "In our tests on over 100 crystals, our DFT code's and VASP's mean charges of an element differed by 0.01 e in the median, and by about 0.3 e at most, in perchlorates, where our DFT code's match a calculation with all the electrons."}, "notes": ["A Bader charge is not an oxidation state: in a salt it's usually smaller, and in an alloy it also counts how the atoms share the space.", "Our own script averages the atoms' charges, and gives any maximum of the density on a bond between two like atoms of a non-metal or metalloid to those atoms.", "The remaining notes are on the crystal's structure and ground state.", "r²SCAN can make the volume of a compound of divalent Eu 5% too small.", "r²SCAN puts europium's filled 4f states too high, so the real gap may be much wider than r²SCAN's.", "r²SCAN can choose the wrong magnetic order, or give one to a crystal that really has none."], "caution": "The crystal's structure or ground state is in some doubt; see the notes after the results.", "structure": {"cell": {"a": 5.724, "c": 21.011}, "sites": [["Ba", "6c", 0, 0, 0.2046], ["Eu", "3a", 0, 0, 0], ["As", "6c", 0, 0, 0.4036], ["O", "6c", 0, 0, 0.3239], ["O", "18h", 0.1617, 0.8383, 0.5696]], "relaxed_in": "r²SCAN", "starting_structure": "a calculated one from the Open Quantum Materials Database"}, "values": {"mean_charges_e": {"Ba": 1.64, "Eu": 1.67, "As": 2.78, "O": -1.32}, "mean_basin_volumes_Å3": {"Ba": 22.1, "Eu": 19.4, "As": 7.6, "O": 15.0}}, "ground_state": {"method": "r²SCAN", "program": "our DFT code", "energy_above_hull_meV_per_atom": 42, "magnetic_order": "ferromagnetic", "kind_of_order_is_decided_in_this_method": false}, "notes_on_the_results": {"notes": ["The remaining notes are on the crystal's structure and ground state.", "The magnetic order is undecided, since the lowest states are too close to rank with confidence.", "The gap depends on the order: in r²SCAN and on the same k-points, another state, with opposed spins and no net moment, has a gap that is 0.06 eV wider."]}, "run_times": {"this_property": ["Our DFT code, r²SCAN single point with Bader charges (13 atoms, 196 k-points, spin-polarised): 97 s on 4 vCPUs (Intel Xeon)."]}}